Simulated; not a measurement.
{"formula": "MoS2", "space_group": "R3m", "property": "electronic permittivity and Born charges", "method": {"name": "HSE06 perturbation theory, with the ions held, on the structure from r²SCAN+rVV10", "program": "dft", "known_error": "In our tests of HSE06 on 19 crystals without moments, the electronic permittivity was typically 2% from the measured one, and at worst 35% too low."}, "notes": ["The indices and the reflectance, at normal incidence, hold well below the gap and above the vibrations, and the polarisability is by Clausius and Mossotti's relation. A single permittivity is a mean over directions, and the single index and the reflectance follow from the mean electronic permittivity. The principal indices are listed lowest first, and the birefringence is their spread.", "Tensors have x along a and y in the plane of a and b, and a Born tensor is that of the atom at its site's listed position, with a row for each direction of the field. An element's sites are numbered in the structure's order.", "The structure's stability wasn't tested in HSE06."], "caution": "Some of these results are doubtful; see the notes after them.", "structure": {"cell": {"a": 3.175, "c": 18.585}, "sites": [["Mo", "3a", 0, 0, 0], ["S", "3a", 0, 0, 0.2497], ["S", "3a", 0, 0, 0.417]], "relaxed_in": "r²SCAN+rVV10", "starting_structure": "a measured one from the Crystallography Open Database"}, "values": {"electronic_permittivity": 11.4, "refractive_index": 3.38, "principal_refractive_indices": [2.353, 3.794, 3.794], "birefringence": 1.441, "reflectance_below_the_gap": 0.296, "electronic_polarisability_Å3_per_formula_unit": 10.0, "electronic_permittivity_tensor": [[14.4, 0, 0], [0, 14.4, 0], [0, 0, 5.54]], "born_charges_e": [{"site": "Mo", "mean": -0.81, "tensor": [[-0.98, 0, 0], [0, -0.98, 0], [0, 0, -0.48]]}, {"site": "S1", "mean": 0.42, "tensor": [[0.5, 0, 0], [0, 0.5, 0], [0, 0, 0.27]]}, {"site": "S2", "mean": 0.39, "tensor": [[0.48, 0, 0], [0, 0.48, 0], [0, 0, 0.21]]}]}, "measured": ["The measured refractive index is 4.12, for light of 1,520 nm polarised in the basal plane, by near-field imaging, on thin flakes (Xu et al., arXiv:2204.12618, 2022).", "An index that is measured with visible or near-infrared light lies above its long-wavelength limit, and the more so the nearer the light is to the gap.", "Measured on MoS2 (P63/mmc): electronic permittivity 15.2 (single crystal, in the basal plane, oscillator fit to polarized infrared reflectance).", "Measured on MoS2 (2H, P63/mmc): electronic permittivity 6.25 (single crystal, along c, 298 K, infrared reflectance).", "Measured: refractive index 4.6 (3-layer polytype, at 760 nm, in the basal plane, s-SNOM imaging of waveguide modes).", "Measured: refractive index 4.12 (3-layer polytype, at 1520 nm, in the basal plane, s-SNOM imaging of waveguide modes).", "Measured on MoS2 (layered, uniaxial, P63/mmc): size of the birefringence 1.34 (at 1550 nm, optically negative, spectroscopic ellipsometry)."], "ground_state": {"method": "r²SCAN+rVV10", "program": "dft", "energy_above_hull_meV_per_atom": 0, "magnetic_order": "none"}, "notes_on_the_results": {"notes": ["Where the gap without exact exchange is narrow or closed, as it is here, HSE06's electronic permittivity can be far off.", "The remaining notes are on the crystal's structure and ground state.", "At its size, the gap in r²SCAN+rVV10 is typically 20 to 40% too narrow, by our tests, and can be under half the real one."]}, "run_times": {"this_property": ["HSE06 single point (3 atoms, 100 k-points): 5 s on 16 vCPUs (AMD EPYC).", "HSE06 DFPT permittivity and Born charges with their ground state (3 atoms, 100 k-points): 2.0 min on 16 vCPUs (Intel Xeon).", "HSE06 DFPT permittivity and Born charges with their ground state (3 atoms, 432 k-points, 576-point k-mesh for the field's response in a reduced basis, 48-point k-mesh for the exact exchange in that response): 4.8 min on 32 vCPUs (Intel Xeon).", "Together these used 3.1 vCPU-hours."]}}